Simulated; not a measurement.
{"formula": "SrAg3In4", "space_group": "P4/mmm", "property": "orbital make-up of the electronic states", "method": {"name": "r²SCAN, with Löwdin's projections of the states", "program": "our DFT code", "known_error": "In our tests on 61 crystals, our DFT code and VASP agreed within 0.05 eV on a centre and 1 point on a share nine times in ten, but another choice of orbitals often changes a share by 10 to 60% of itself, and typically moves a centre by 0.1 eV, or by 0.3 for an early metal's d and 0.7 for a metal's p."}, "notes": ["Our DFT code projects the states on free atoms' orbitals, made orthogonal by Löwdin's method, and our own script averages over energy, so counts and shares are approximate.", "A shell's centre is the mean energy of the middle 80% of its filled states, over all its element's atoms, and its marks are the means around their 10% and 90% points. Its count includes its share of the bonds, so a formally empty shell has one too.", "Energies are from the Fermi level, and states are counted down to −12 eV, or −17 for In 5s and In 5p. A shell may have gaps between its marks, so its centre is a mean and needn't be a level. Weight in a distant band can pull a mark far out, and the centre too.", "Densities of states are of both spins, and are converged to about 5%, except beside narrow peaks and in dips. Those at the Fermi level are averaged over about 0.1 eV, so beside a steep edge they take in its tail.", "The rest of the states lies in shells that aren't named, such as most elements' outer s, or in no orbital, as between the atoms. Most metals' empty p shells aren't projected on, so their neighbours' counts and shares take in part of that weight.", "The empty d shell of Sr is projected on for the shares, and not for the counts.", "The d shell of Sr is wide enough to take in part of the neighbours' states, so its weight at the Fermi level can be too high.", "These states are calculated without spin–orbit coupling, which would split In 5p."], "values": {"filled_shells": {"Ag 4d": {"electrons_per_atom": 9.8, "centre_eV": -5.21, "lower_mark_eV": -6.0, "upper_mark_eV": -4.3}, "In 5s": {"electrons_per_atom": 1.3, "centre_eV": -5.36, "lower_mark_eV": -8.2, "upper_mark_eV": -1.3}, "In 5p": {"electrons_per_atom": 2.2, "centre_eV": -2.93, "lower_mark_eV": -6.8, "upper_mark_eV": -0.4}}, "states_at_the_fermi_level_per_eV_per_atom": 0.4, "mean_states_per_eV_per_atom_in_ranges_from_the_fermi_level": {"−1.5 to 0 eV": 0.42, "−0.3 to 0 eV": 0.39, "0 to 0.3 eV": 0.4, "0 to 1.5 eV": 0.34}, "shares_at_the_fermi_level_percent": {"In 5p": 56, "Sr 4d": 14, "In 5s": 10, "Ag 4d": 5, "the rest": 14}, "states_at_the_fermi_level_per_eV_per_atom_of_its_element": {"Sr 4d": 0.46, "Ag 4d": 0.054, "In 5s": 0.084, "In 5p": 0.45}}, "structure": {"cell": {"a": 4.612, "c": 9.347}, "sites": [["Sr", "1a", 0, 0, 0], ["Ag", "1b", 0, 0, 0.5], ["Ag", "2h", 0.5, 0.5, 0.1445], ["In", "4i", 0, 0.5, 0.3221]], "relaxed_in": "r²SCAN", "starting_structure": "a calculated one from the Alexandria database"}, "ground_state": {"method": "r²SCAN", "program": "our DFT code", "energy_above_hull_meV_per_atom": 52, "magnetic_order": "none"}, "notes_on_the_results": {"notes": ["Within 1.5 eV of the Fermi level the density of states, per eV and atom and averaged over about 0.1 eV, is highest (0.45) at −0.50 eV. Within 1.5 eV of the Fermi level it is lowest (0.28) at the upper end of that range."]}, "run_times": {"this_property": ["Our DFT code, r²SCAN single point with density of states, 2 runs (8 atoms, 256 k-points, 1,372-point k-mesh for the density of states): 17 to 19 s each on 16 vCPUs (AMD EPYC).", "Of these, the runs added for the analysis of the shells (methods run: r²SCAN) used 4.5 vCPU-minutes.", "Of these, the runs added for the analysis of the Fermi level (methods run: r²SCAN) used 5.1 vCPU-minutes.", "A calculation may also rest on runs that weren't added for it."]}}